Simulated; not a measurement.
{"formula": "Ag3FeF8", "space_group": "P1", "property": "band gap and magnetic moments under pressure", "method": {"name": "r²SCAN+U (U = 2.5 eV on Fe), from cells of slightly less and more volume with the shape and atoms relaxed, at 0 K", "program": "dft", "known_error": "In our tests of r²SCAN on nine mostly stiff crystals without moments, the gap's dE/d ln V was on average 1.0 eV from the measured one and its dE/dP 7 meV per GPa, though a soft crystal's error per GPa can be many times that, and those tests say nothing of a magnet's slopes."}, "notes": ["The remaining notes are on the crystal's structure and ground state.", "r²SCAN+U can choose the wrong magnetic order, or give one to a crystal that really has none."], "caution": "The crystal's structure or ground state is in some doubt; see the notes after the results.", "values": {"gap_slope_with_pressure_meV_per_GPa": -92.9, "gap_slope_with_log_volume_eV": 2.63, "least_direct_gap_slope_with_log_volume_eV": 1.99, "log_moment_slope_with_log_volume": 0.14, "hydrostatic_bulk_modulus_GPa": 28.3}, "structure": {"cell": {"a": 5.53, "b": 6.031, "c": 6.608, "alpha": 88.99, "beta": 88.49, "gamma": 63.61}, "sites": [["Ag", "1a", 0, 0, 0], ["Ag", "1a", 0.003, 0.5035, 0.7451], ["Ag", "1a", 0.4952, 0.5017, 0.249], ["Fe", "1a", 0.9907, 0.0208, 0.4945], ["F", "1a", 0.1893, 0.6534, 0.4885], ["F", "1a", 0.2036, 0.6107, 0.0086], ["F", "1a", 0.2179, 0.0035, 0.2579], ["F", "1a", 0.2178, 0.0691, 0.6812], ["F", "1a", 0.7247, 0.0382, 0.3136], ["F", "1a", 0.7915, 0.3921, 0.0033], ["F", "1a", 0.7941, 0.3898, 0.4868], ["F", "1a", 0.8051, 0.9677, 0.7354]], "relaxed_in": "r²SCAN+U (U = 2.5 eV on Fe)", "starting_structure": "a calculated one from the Alexandria database"}, "ground_state": {"method": "r²SCAN+U", "program": "dft", "energy_above_hull_meV_per_atom": 71, "band_gap_eV": 0.12, "magnetic_order": "antiferromagnetic", "kind_of_order_is_decided_in_this_method": false}, "notes_on_the_results": {"notes": ["With 1% less and more volume (steps of 0.01 in ln V), and the shape and atoms relaxed, in the same magnetic order, the pressure changes by +0.30 and −0.27 GPa, which is a bulk modulus of 28.3 GPa. Each 1% of volume changes a by 0.88%, b by 0.33% and c by 0.02%, and the angles too.", "The r²SCAN+U gap changes by −24 meV when squeezed and by +28 meV when stretched, so dE/d ln V is 2.63 eV and dE/dP is −92.9 meV per GPa.", "The least direct gap changes by −19 meV when squeezed and by +20 meV when stretched, so its dE/d ln V is 1.99 eV and its dE/dP is −70.5 meV per GPa.", "The integral of the spin density's size, which is 0.55 μB per atom, changes by −0.14% when squeezed and by +0.15% when stretched, so d ln m/d ln V is 0.14.", "The remaining notes are on the crystal's structure and ground state.", "The crystal's relaxation began in space group C222 with 12 atoms in the primitive cell, and didn't keep that symmetry.", "The magnetic order is undecided, since the lowest states are too close to rank with confidence.", "The crystal has moments on Ag, which has no U, and in our tests on such compounds so narrow a gap in r²SCAN+U was typically a seventh of HSE06's."]}, "run_times": {"this_property": ["r²SCAN+U relaxation in a fixed cell, 11 runs (24 atoms, 90 k-points, spin-polarised): from 50 s (1 step) to 2.7 min (6 steps) on 16 vCPUs (AMD EPYC), summing to 19 min.", "r²SCAN+U single point with band energies, 3 runs (24 atoms, 90 k-points, bands at 178 k-points, spin-polarised): 92 s to 2.2 min each on 16 vCPUs (AMD EPYC), summing to 5.5 min.", "Together these used 6.5 vCPU-hours."]}}